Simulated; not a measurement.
{"property": "core-level binding energies and their shifts (XPS)", "surface": "bare RuAl(110)", "species": "TiCl4 (titanium tetrachloride), after a reaction on the surface. It is split into Cl3Ti (bonded to the surface's Al and Ru) and Cl (bonded to the surface's Al and Ru). Within the adsorbate 1 Ti–Cl bond opened.", "structure_from": "r²SCAN+rVV10 in our DFT code relaxed it, after a search with a learned potential. That search was for the whole adsorbate and met this product on the way, so other products may lie lower, and the barrier to it wasn't calculated. In that functional it lies at -3.16 eV from the clean slab and the free adsorbate.", "series": ["Core levels of the products of the adsorption of compounds of Ti on bare RuAl(110), changing the ligands", "Core levels of the products of the adsorption of the compounds MCl4 on bare RuAl(110), changing the central atom M", "Core levels of the products of the adsorption of TiCl4 on bare silicides and aluminides, changing the compound"], "slab": "The slab was cut from the bulk crystal, with 4 atomic layers. The lowest 2 are held at the bulk's places. Here its cell has 32 Ru, 32 Al, Ti and 4 Cl in all, on 1.00 nm², which makes 1.00 of the added species per nm².", "definition": "A binding energy is the energy that takes one electron out of that atom's core shell, with the other electrons relaxed and the nuclei held, as in the main line of an X-ray photoelectron spectrum (XPS). It counts from the Fermi level. For a shift from a gas, the clean face's work function is added. A shift is this line less the other, so that a positive one is a higher binding energy. Its initial-state part is the change in the depth of the shell's Kohn–Sham level without a hole, and its final-state part is the rest, which is negative where the hole is better screened. Satellites, multiplets and vibrations are left out.", "method": "Plane-wave PAW DFT in VASP 6.6.1, in r²SCAN, RPBE and PBEsol, all on that one structure, with a cutoff of 450 eV, real-space projectors, Gaussian smearing of 0.15 eV, a Γ-centred 3×3 mesh, and the Coulomb kernel cut off across the vacuum. The PAW files are Ru, Al_GW, Ti_sv and Cl_GW. Each energy is the difference of two self-consistent total energies, with and without the hole (ΔSCF). The hole is spherical and has no spin, and the rest of the core is frozen. The runs have no spin. The electron goes to the Fermi level. Our own classical correction, for a charge and its mirror image with the calculated dipole, takes out the repulsion of the hole's periodic images. Charges are Bader's, from critic2, and count the hole's own. They're only a rough guide to a shift, since a hole makes its atom's basin swell, and the border between two atoms of one element moves easily. So a species' gain of Bader electrons overstates what the hole draws from the slab, most of all where its atom is bonded to the surface. A bond here is a distance within about 0.4 Å of the sum of two covalent radii.", "scale": "The calculation gives only differences, so each functional is made to match one measured line of each element, which no shift depends on: Ti 2p3/2 at 453.8 eV from the Fermi level in titanium (as given by the X-Ray Data Booklet); Cl 2p3/2 at 207.39 eV in HCl gas (as given by Beach, 1985); Ru 3d5/2 at 280 eV from the Fermi level in ruthenium (as given by the X-Ray Data Booklet); Al 2p3/2 at 72.7 eV from the Fermi level in aluminium (as given by Preobrajenski et al., 2021).", "known_errors": "Our lab check was on faces of metals, clean and with atoms or small molecules. r²SCAN missed 19 measured shifts of the substrate's own top atoms by 0.07 eV on average, or 20% of their mean size (RPBE by 0.06 eV and PBEsol by 0.06 eV), and by 0.1 at most, and had the right sign in 15 of the 15 of 0.2 eV or more. It missed 34 binding energies by 0.20 eV on average, or 0.05% (RPBE by 0.26 eV and PBEsol by 0.27 eV), and by 0.7 at most. In a change of those from one species or surface to another it missed by 0.29 eV, or 23% of the changes' mean size. That met our own marks. It had no case like this one, with such a species on this sort of substrate, so these values' errors may be larger. A transition metal's own line in a compound is less sure: r²SCAN missed 6 measured shifts of Ti, Cr, Fe and Co between gases by 0.45 eV on average, or 18% (HSE06 by 0.30 eV). The scale of Ti, Ru and Al is set in a metallic crystal, and carries over to other materials less well. On such scales r²SCAN's binding energies of gases were off from measurements by -0.1 to +0.1 eV for Sn, -1.2 to -0.3 eV for Ti, -1.1 to -0.3 eV for Cr, +0.3 to +0.4 eV for Fe and +0.2 to +0.9 eV for Co (at most 0.3%), and no other element was tested. A distance between such a line and another element's has that error too, and shifts between like compounds should be surer. On the molecules by which we chose the PAW files, r²SCAN's shifts differed on average from those of all-electron PySCF, whose whole core relaxes, by 0.09 eV for Ti (3%; 3 molecules; 0.10 eV in the final-state part alone), 0.09 eV for Cl (3%; 7 molecules; 0.03 eV in the final-state part alone), 0.34 eV for Ru (5%; 3 molecules; 0.07 eV in the final-state part alone) and 0.15 eV for Al (6%; 6 molecules; 0.09 eV in the final-state part alone). In tests on Al, Cu or Ru, a line moved by 0.02 eV on average and 0.07 at most with the holes twice as far apart, at the same coverage (6 holes, in PBEsol); by 0.01 eV on average and 0.02 at most with a finer k-mesh (6 holes, in PBEsol); by 0.04 eV on average and 0.14 at most with a cutoff of 600 eV and exact projectors (6 holes, in r²SCAN). At the top of a tall species the holes' distance moved one by 0.11 eV. No thicker slab of a metal was tested. No shift of a surface species from a free molecule was checked against measurements, and such a one also has the error of the face's vacuum level. The lines are for this coverage, and include the field of the species in the other cells. In three PBEsol tests outside metals, a quarter of the coverage moved a line by 0.14 to 0.37 eV, or 14 to 27% of the species' change to the vacuum level. A line also depends on its structure: bonds 0.02 Å shorter moved one molecule's Hf 4f by 0.22 eV.", "substrate": {"about": "Its own lines are of a hole in a supercell of 128 atoms of the bulk crystal, at the slab's calculated lattice. The scales' crystals have lattices of their own, so even a pure metal's line can differ a little from the one that sets its scale.", "binding_energy_eV": {"Ru 3d5/2": {"r²SCAN": 278.67, "RPBE": 278.71, "PBEsol": 278.68}, "Al 2p3/2": {"r²SCAN": 71.62, "RPBE": 71.71, "PBEsol": 71.67}}, "clean_face's_work_function_eV": {"r²SCAN": 4.75, "RPBE": 4.58, "PBEsol": 4.8}, "work_function_with_the_species_in_r²SCAN_eV": 4.82}, "lines": [{"line": "Ti 2p3/2", "atom": "Ti1", "which_is": "Ti in Cl3Ti, bonded to 3 Cl, and to Ru and 2 Al of the surface", "atoms_like_it_with_itself": 1, "bond_lengths_ang": {"Cl": [2.35, 2.36, 2.38], "surface Ru": [2.14], "surface Al": [3.09, 3.14]}, "height_over_the_clean_face's_outermost_heavy_atom_ang": 2.0, "doubt": "So cases with and without spin compare poorly.", "binding_energy_eV": {"RPBE": 454.64, "PBEsol": 454.6}, "shifts": [{"from": "free TiCl4's Ti bonded to 4 Cl", "eV": {"RPBE": -5.38, "PBEsol": -5.15}, "initial-state_part_in_r²SCAN_eV": -2.05, "final-state_part_in_r²SCAN_eV": -3.47}], "in_r²SCAN": {"bader_charge_without_and_with_the_hole_e": [1.58, 1.24], "species'_gain_of_bader_electrons_with_the_hole": 1.21, "correction_for_the_hole's_images_already_included_eV": 0.0}}, {"line": "Cl 2p3/2", "atom": "Cl2", "which_is": "Cl, bonded to Al and 2 Ru of the surface", "atoms_like_it_with_itself": 1, "bond_lengths_ang": {"surface Al": [2.41], "surface Ru": [2.48, 2.5]}, "height_over_the_clean_face's_outermost_heavy_atom_ang": 1.9, "binding_energy_eV": {"r²SCAN": 198.84, "RPBE": 198.89, "PBEsol": 198.95}, "shifts": [{"from": "free TiCl4's Cl bonded to Ti", "eV": {"r²SCAN": -2.44, "RPBE": -2.44, "PBEsol": -2.28}, "initial-state_part_in_r²SCAN_eV": 0.27, "final-state_part_in_r²SCAN_eV": -2.71}], "in_r²SCAN": {"bader_charge_without_and_with_the_hole_e": [-0.64, -0.11], "species'_gain_of_bader_electrons_with_the_hole": 0.54, "correction_for_the_hole's_images_already_included_eV": -0.01}}, {"line": "Cl 2p3/2", "atom": "Cl3", "which_is": "Cl in Cl3Ti, bonded to Ti, and to Ru of the surface", "atoms_like_it_with_itself": 3, "bond_lengths_ang": {"Ti": [2.36], "surface Ru": [2.55]}, "height_over_the_clean_face's_outermost_heavy_atom_ang": 2.6, "binding_energy_eV": {"r²SCAN": 198.71, "RPBE": 198.74, "PBEsol": 198.79}, "shifts": [{"from": "free TiCl4's Cl bonded to Ti", "eV": {"r²SCAN": -2.57, "RPBE": -2.59, "PBEsol": -2.44}, "initial-state_part_in_r²SCAN_eV": -0.23, "final-state_part_in_r²SCAN_eV": -2.34}], "in_r²SCAN": {"bader_charge_without_and_with_the_hole_e": [-0.6, -0.04], "species'_gain_of_bader_electrons_with_the_hole": 0.63, "range_of_the_like_atoms'_initial-state_shifts_from_this_one_eV": [-0.06, 0.31], "correction_for_the_hole's_images_already_included_eV": -0.02}}, {"line": "Ru 3d5/2", "atom": "Ru4", "which_is": "surface Ru bonded to 6 Al and 4 Ru, and to Cl of the species", "atoms_like_it_with_itself": 5, "bond_lengths_ang": {"Al": [2.55, 2.6, 2.6, 2.61, 2.62, 2.69], "Ru": [2.92, 2.92, 2.99, 3.04], "species Cl": [2.48]}, "height_over_the_clean_face's_outermost_heavy_atom_ang": 0.1, "binding_energy_eV": {"r²SCAN": 278.63, "RPBE": 278.67, "PBEsol": 278.67}, "shifts": [{"from": "the substrate's own line", "eV": {"r²SCAN": -0.03, "RPBE": -0.03, "PBEsol": -0.02}, "initial-state_part_in_r²SCAN_eV": 0.14, "final-state_part_in_r²SCAN_eV": -0.17}], "in_r²SCAN": {"bader_charge_without_and_with_the_hole_e": [-1.44, -1.33], "range_of_the_like_atoms'_initial-state_shifts_from_this_one_eV": [-0.11, 0.03], "correction_for_the_hole's_images_already_included_eV": 0.0}}, {"line": "Al 2p3/2", "atom": "Al5", "which_is": "surface Al bonded to 6 Ru and 3 Al, and to Ti of the species", "atoms_like_it_with_itself": 2, "bond_lengths_ang": {"Ru": [2.49, 2.51, 2.52, 2.56, 2.58, 2.62], "Al": [2.87, 2.94, 2.97], "species Ti": [3.09]}, "height_over_the_clean_face's_outermost_heavy_atom_ang": -0.1, "binding_energy_eV": {"r²SCAN": 71.86, "RPBE": 71.96, "PBEsol": 71.95}, "shifts": [{"from": "the substrate's own line", "eV": {"r²SCAN": 0.24, "RPBE": 0.26, "PBEsol": 0.28}, "initial-state_part_in_r²SCAN_eV": 0.47, "final-state_part_in_r²SCAN_eV": -0.23}], "in_r²SCAN": {"bader_charge_without_and_with_the_hole_e": [1.83, 0.42], "correction_for_the_hole's_images_already_included_eV": 0.0}}, {"line": "Ru 3d5/2", "atom": "Ru6", "which_is": "surface Ru bonded to 6 Al and 4 Ru, and to Ti of the species", "atoms_like_it_with_itself": 1, "bond_lengths_ang": {"Al": [2.58, 2.58, 2.58, 2.62, 2.63, 2.63], "Ru": [2.88, 2.9, 2.95, 2.95], "species Ti": [2.14]}, "height_over_the_clean_face's_outermost_heavy_atom_ang": -0.1, "binding_energy_eV": {"r²SCAN": 279.13, "RPBE": 279.16, "PBEsol": 279.12}, "shifts": [{"from": "the substrate's own line", "eV": {"r²SCAN": 0.46, "RPBE": 0.45, "PBEsol": 0.43}, "initial-state_part_in_r²SCAN_eV": 0.19, "final-state_part_in_r²SCAN_eV": 0.27}], "in_r²SCAN": {"bader_charge_without_and_with_the_hole_e": [-1.92, -1.83], "correction_for_the_hole's_images_already_included_eV": 0.0}}, {"line": "Al 2p3/2", "atom": "Al7", "which_is": "surface Al bonded to 6 Ru and 4 Al, and to Cl of the species", "atoms_like_it_with_itself": 1, "bond_lengths_ang": {"Ru": [2.52, 2.52, 2.54, 2.58, 2.6, 2.69], "Al": [2.93, 2.94, 2.97, 2.99], "species Cl": [2.41]}, "height_over_the_clean_face's_outermost_heavy_atom_ang": 0.0, "binding_energy_eV": {"r²SCAN": 72.42, "RPBE": 72.47, "PBEsol": 72.44}, "shifts": [{"from": "the substrate's own line", "eV": {"r²SCAN": 0.8, "RPBE": 0.77, "PBEsol": 0.77}, "initial-state_part_in_r²SCAN_eV": 0.92, "final-state_part_in_r²SCAN_eV": -0.12}], "in_r²SCAN": {"bader_charge_without_and_with_the_hole_e": [1.93, 0.61], "correction_for_the_hole's_images_already_included_eV": 0.0}}], "agreement_of_the_functionals": {"shifts_whose_sign_they_agree_on": 6, "shifts_whose_sign_they_disagree_on": 0, "other_shifts_within_0.1_eV_of_zero_in_one_or_more": 1, "their_mean_span": "0.11 eV, or 7% of the shifts' mean size"}, "clean_face's_top_atoms'_binding_energies_in_r²SCAN_eV": ["Ru bonded to 6 Al and 4 Ru, 0.0 Å deep: 278.53", "Al bonded to 6 Ru and 4 Al, 0.0 Å deep: 71.71", "Al bonded to 8 Ru and 6 Al, 2.1 Å deep: 71.68", "Ru bonded to 8 Al and 6 Ru, 2.1 Å deep: 278.81"], "structure": {"about": "In Å, with z along the outward normal. The atoms with lines are numbered, and the rest of the species and the slab's nearest atoms follow.", "cell_ang": [[11.907, 0.0, 0.0], [-5.954, 8.42, 0.0], [0.0, 0.0, 19.0]], "atoms": ["Ti1 0.00 0.00 0.00", "Cl2 -1.39 3.95 -0.11", "Cl3 -2.21 0.60 0.58", "Ru4 0.05 4.76 -1.96", "Al5 -1.49 -1.69 -2.11", "Ru6 0.05 0.44 -2.09", "Al7 -1.46 2.54 -2.06", "Cl 2.17 0.65 0.61", "Cl -0.02 -2.36 0.28", "Ru -2.95 -1.62 -4.14", "Ru -2.87 4.72 -1.97", "Ru 0.04 -1.63 -4.10", "Ru 0.04 2.60 -4.09", "Ru -2.93 2.60 -4.11", "Ru -2.98 -3.72 -2.06", "Ru -2.89 0.45 -1.87", "Al 1.52 6.84 -2.03", "Al -1.52 0.48 -4.15", "Al 1.60 0.49 -4.15", "Ru 0.04 -3.76 -1.98", "Al -1.44 4.72 -4.09", "Al 1.53 2.62 -2.06", "Al -1.45 6.89 -2.06", "Al 1.52 4.71 -4.13", "Ru 2.94 0.48 -1.88", "Al 1.59 -1.69 -2.12", "Al -1.44 -3.74 -4.11", "Al -4.39 2.59 -2.02", "Ru 0.05 6.82 -4.12"]}, "run_times": ["the ground state of a slab in VASP, in PBEsol and then RPBE and then r²SCAN (69 atoms): 579 s on 16 vCPUs (AMD EPYC).", "a core hole of a slab in VASP, in PBEsol and then RPBE and then r²SCAN, 7 runs (69 atoms): 659 to 1,040 s each on 16 vCPUs (AMD EPYC, Intel Xeon)."]}